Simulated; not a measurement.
{"formula": "Li2SnN2", "space_group": "P-3m1", "property": "band gap", "method": {"name": "HSE06, without phonons or spin–orbit coupling, but for the values that name the coupling", "program": "dft", "known_error": "In our tests on 150 semiconductors to which it gave 1 to 4 eV, HSE06 missed the measured gap by 0.3 eV on average, and was up to about 1 eV too narrow in ionic ones."}, "notes": ["HSE06's band edges were sought on its k-mesh, at points where the ground state's bands lie at or near their edges, and where its own levels pointed to a narrower gap. So a place that symmetry doesn't fix is usually taken from those bands, and is only rough.", "The change that spin–orbit coupling makes to the gap is from HSE06 made self-consistent with it.", "Coordinates of k are in the reciprocal axes of the conventional cell."], "values": {"band_gap_eV": 3.18, "gap_type": "indirect", "valence_top_at": "near k = (0, 0.13, 0.17)", "conduction_bottom_at": "Γ", "least_direct_gap_eV": 3.44, "least_direct_gap_at": "Γ", "band_gap_with_spin_orbit_eV": 3.18, "least_direct_gap_with_spin_orbit_eV": 3.44}, "structure": {"cell": {"a": 3.257, "c": 5.437}, "sites": [["Li", "2d", "1/3", "2/3", 0.3793], ["Sn", "1a", 0, 0, 0], ["N", "2d", "1/3", "2/3", 0.7742]], "relaxed_in": "r²SCAN", "starting_structure": "a calculated one from the Materials Project"}, "ground_state": {"method": "r²SCAN", "program": "dft", "energy_above_hull_meV_per_atom": 0, "band_gap_eV": 2.54, "band_gap_with_spin_orbit_eV": 2.55, "magnetic_order": "none"}, "run_times": {"this_property": ["HSE06 single point with band energies, 2 runs (5 atoms): 4 s (75 k-points, bands at 1 k-point) and 8 s (240 k-points, bands at 2 k-points) on 16 vCPUs (AMD EPYC).", "HSE06+SOC single point with band energies (5 atoms, 75 k-points, bands at 1 k-point): 18 s on 16 vCPUs (AMD EPYC).", "Together these used 8.0 vCPU-minutes."]}}